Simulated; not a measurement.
{"formula": "Rb4At3Br", "space_group": "Cmmm", "property": "electric field gradients and quadrupole couplings", "method": {"name": "r²SCAN+rVV10", "program": "dft", "known_error": "In our tests on 74 crystals, 83 quadrupole couplings of various elements lay typically 10% from the measured ones, and within 25% four times in five, though small ones can be far off."}, "notes": ["The gradients are for atoms at rest. Vzz is the tensor's principal value of largest size. A coupling is the size of eQVzz/h, for the isotope's tabulated quadrupole moment Q (Stone, IAEA, INDC(NDS)-0833, 2021). A site's number counts its element's sites in the structure's order.", "Spin–orbit coupling is left out, which can move the gradients at and beside At. In our tests it moved some heavy elements' by next to nothing, and Bi's in Bi₂Se₃ by over half.", "We haven't compared a gradient at At1 and At2 with measurement, so the known error doesn't cover it.", "The remaining notes are on the crystal's structure and ground state.", "Nearly all the compounds of At from which the hull is built are copies of like elements' compounds, so a missing competing phase is likelier than usual.", "Spin–orbit coupling, left out unless a result names it, is strong in At. In our r²SCAN tests it raised four astatides' formation energies by 0.2 eV per At atom, lowered KAtF₄'s by as much, and narrowed the astatides' gaps by up to 0.9 eV.", "The gap in r²SCAN+rVV10 is typically 20 to 30% too narrow, by our tests.", "With spin–orbit coupling a gap in r²SCAN+rVV10 is usually too narrow, so it needn't be nearer the real one than the gap without."], "caution": "Some of these results are doubtful; see the notes after them.", "values": {"sites": {"Rb1": {"Vzz_1e21_V_per_m2": -0.43, "asymmetry": 0.43, "isotope": "87Rb", "quadrupole_coupling_size_MHz": 1.38, "highest_NQR_line_MHz": 0.712}, "Rb2": {"Vzz_1e21_V_per_m2": 0.41, "asymmetry": 0.29, "isotope": "87Rb", "quadrupole_coupling_size_MHz": 1.32, "highest_NQR_line_MHz": 0.667}, "At1": {"Vzz_1e21_V_per_m2": -4.01, "asymmetry": 0.99}, "At2": {"Vzz_1e21_V_per_m2": 5.29, "asymmetry": 0.86}, "Br": {"Vzz_1e21_V_per_m2": 0.98, "asymmetry": 0.86, "Vzz_axis": "along c", "isotope": "79Br", "quadrupole_coupling_size_MHz": 7.31, "highest_NQR_line_MHz": 4.07}}}, "structure": {"cell": {"a": 10.374, "b": 14.642, "c": 5.168}, "sites": [["Rb", "4g", 0.234, 0, 0], ["Rb", "4j", 0, 0.2412, 0.5], ["At", "2c", 0.5, 0, 0.5], ["At", "4e", 0.25, 0.25, 0], ["Br", "2d", 0, 0, 0.5]], "relaxed_in": "r²SCAN+rVV10", "starting_structure": "a guess, made by putting other elements into another crystal's structure, with its cell estimated from like compounds, by learned potentials and a fit to DFT's volumes"}, "ground_state": {"method": "r²SCAN+rVV10", "program": "dft", "energy_above_hull_meV_per_atom": 14, "magnetic_order": "none"}, "notes_on_the_results": {"notes": ["By Löwdin's projections, Br's p orbital along the axis of Vzz holds 1.93 electrons, and the two across it 1.93 each on average. These counts move charge from anions to cations, so they compare only between sites with like neighbours, and to about 0.03 electron. In our tests an imbalance of under 0.2 electron followed the gradient poorly.", "Where the asymmetry is near 1, Vzz's sign and axis say little."]}, "run_times": {"this_property": ["r²SCAN+rVV10 single point with electric field gradients (8 atoms, 120 k-points): 17 s on 4 vCPUs (AMD EPYC).", "r²SCAN+rVV10 single point (8 atoms, 120 k-points): 61 s on 4 vCPUs (Intel Xeon).", "Together these used 5.2 vCPU-minutes."]}}